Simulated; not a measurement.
{"formula": "WS2", "space_group": "P6_3/mmc", "property": "a dopant's or impurity's charge states, levels and formation energy", "of": {"defect": "Nb on W's site"}, "series": ["Guests on W's site in WS2 (P6_3/mmc)", "Nb on W's site in different crystals"], "results": {"r²SCAN+rVV10": {"method": {"name": "r²SCAN+rVV10 supercell at one k-point, searched from several starting structures in PBEsol, corrected for its size, and set against HSE06's band edges, with the energies of the states that are stable or nearly so from a larger supercell of 114 atoms at four k-points", "program": "VASP 6.6.1 for the supercells and the alignment of the band edges, and our DFT code for the host's permittivities, gap in HSE06 and competing phases, with our own scripts for the search, the relaxations and the size correction", "known_error": "As it's run here, against 33 measured levels of 4d and 5d metals on a site (21 in Si or Ge), this method was 0.18 eV off on average, or 14% of the gap (35% at worst), and mostly too high, where guessing mid-gap is 26% off. Any that it didn't find in the gap (5) count as at its edge. That passed our mark. As it's run here, 16 levels of single donors were 0.12 eV from measured ones on average, or 39% of their mean depth. It gave no value for 4 more, which may be the harder ones. The tests of the method as it's run here weren't blind: the calculation, and our rules for which values count, were refined after results on those cases had been seen, though nothing was fitted to them. With earlier builds and no larger supercell, a blind test missed our pass mark on 20 donors, whose depths were 0.15 eV from measured ones on average (75% of the mean depth). Formation energies were checked only for 8 interstitial 3d metals in Si, and were 0.43 eV (16%) from measured ones on average, and mostly too low.", "formation_energies": "They are VASP's, all raised by 0.03 eV, which is our DFT code's difference from it on single points at a charge of −1, each with its own elements. That is because VASP's PAW files here are lighter."}, "values": {"host_band_gap_in_HSE06_eV": 1.58, "stable_charges": [0, -1], "transition_levels": [{"charges": "0/-1", "rests_on": "a hydrogen-like model with r²SCAN's band mass", "above_valence_band_eV": 0.09, "below_conduction_band_eV": 1.49, "kind": "shallow acceptor"}], "formation_energy_with_fermi_level_at_valence_band_top_eV": {"0": 0.05, "-1": 0.15}, "formation_energy_with_fermi_level_in_mid_gap_eV": -0.64, "growth_for_these_energies": {"favours_the_defect": "most", "chemical_potentials_from_elements_at_0_K_eV": {"Nb": -3.17, "W": -2.24}, "in_equilibrium_with": ["solid NbS₂ from the Materials Project"]}}, "bader_charges": {"method": "Bader's partition of r²SCAN+rVV10's density in our DFT code, on VASP's structures and spins, in units of e. They are usually much smaller than formal charges.", "by_the_cell's_charge": {"−1": {"guest": 1.65, "atom_that_it_replaces": 1.46, "nearest_neighbours": [{"element": "S", "count": 6, "mean_charge": -0.8, "in_the_perfect_crystal": -0.73}]}}}, "second_code": {"method": "Our DFT code repeated the stable states in r²SCAN+rVV10 as single points on VASP's structures and spins, with its own PAW files and its own energies of the elements. It then searched each for a lower electronic state, with the spin free and the atoms held. The structures, the band edges, any change in a larger supercell and any hydrogen-like estimate are taken from the first calculation, so those aren't checked.", "formation_energy_from_the_elements_in_mid_gap": {"VASP_eV": -1.6, "dft_eV": -1.57, "difference_as_percent": 1.9}, "search_by_charge": {"−1": "It found no state more than 0.05 eV lower."}}}, "HSE06": {"method": {"name": "HSE06 supercell at one k-point, with the atoms relaxed from where r²SCAN+rVV10 left them after a search in PBEsol, and corrected for its size, with r²SCAN+rVV10's changes of energy in a larger supercell of 114 atoms at four k-points", "program": "Our DFT code, after the semilocal runs in VASP 6.6.1, with our own scripts for the search, the relaxations and the size correction", "known_error": "As it's run here, against 33 measured levels of 4d and 5d metals on a site (21 in Si or Ge), this method was 0.12 eV off on average, or 10% of the gap (32% at worst), and mostly too high, where guessing mid-gap is 26% off. Any that it didn't find in the gap (6) count as at its edge. That passed our mark. As it's run here, 19 levels of single donors were 0.10 eV from measured ones on average, or 32% of their mean depth. It gave no value for 1 more, which may be the harder ones. The tests of the method as it's run here weren't blind: the calculation, and our rules for which values count, were refined after results on those cases had been seen, though nothing was fitted to them. With an earlier build of VASP, no larger supercell and the atoms held, a blind test missed our pass mark on 20 donors, whose depths were 0.13 eV from measured ones on average (59% of the mean depth)."}, "values": {"host_band_gap_eV": 1.59, "stable_charges": [0, -1], "transition_levels": [{"charges": "0/-1", "rests_on": "a hydrogen-like model with r²SCAN's band mass", "above_valence_band_eV": 0.09, "below_conduction_band_eV": 1.5, "kind": "shallow acceptor"}]}}, "DD-RSH-CAM": {"method": {"name": "DD-RSH-CAM supercell at one k-point, with the atoms relaxed from where r²SCAN+rVV10 left them after a search in PBEsol, and corrected for its size, with r²SCAN+rVV10's changes of energy in a larger supercell of 114 atoms at four k-points", "program": "Our DFT code, after the semilocal runs in VASP 6.6.1, with our own scripts for the search, the relaxations and the size correction", "known_error": "As it's run here, against 31 measured levels of 4d and 5d metals on a site (21 in Si or Ge), this method was 0.17 eV off on average, or 13% of the gap (32% at worst), and mostly too high, where guessing mid-gap is 25% off. Any that it didn't find in the gap (6) count as at its edge. That passed our mark. It gave no value for 2 more. As it's run here, 20 levels of single donors were 0.15 eV from measured ones on average, or 50% of their mean depth, and mostly too deep. The tests of the method as it's run here weren't blind: the calculation, and our rules for which values count, were refined after results on those cases had been seen, though nothing was fitted to them. With an earlier build of VASP, no larger supercell and the atoms held, a blind test missed our pass mark on 17 donors, whose depths were 0.19 eV from measured ones on average (79% of the mean depth)."}, "values": {"host_band_gap_eV": 1.62, "stable_charges": [0, -1], "transition_levels": [{"charges": "0/-1", "rests_on": "a hydrogen-like model with r²SCAN's band mass", "above_valence_band_eV": 0.09, "below_conduction_band_eV": 1.52, "kind": "shallow acceptor"}]}}}, "agreement": "The functionals r²SCAN+rVV10, HSE06 and DD-RSH-CAM agree that this defect can turn negative (an acceptor level), and that it is stable at a charge of 0 and −1. A level counts here however deep it is, and needn't dope the crystal. The one level that can be compared is (0/−1): r²SCAN+rVV10, HSE06 and DD-RSH-CAM make it shallow by the same hydrogen-like model, and differ by under 1% of the gap. These results aren't independent: the hybrids start from r²SCAN+rVV10's structures and spins, or from each other's, and try no other charge, and r²SCAN+rVV10 takes HSE06's band edges.", "formation_energy_from_the_elements_in_mid_gap": {"about": "The guest comes from its element at 0 K, and any atom that it replaces returns to its own, so no compound limits their chemical potentials. The Fermi level is in the middle of HSE06's gap, and each method has its own lowest charge there. The elements have r²SCAN's structures and magnetic orders in each method, but for weak moments and moves worth under 0.05 eV, and any change that r²SCAN found in a larger supercell is added in each. Unless it's noted otherwise, the r²SCAN and rev-vdW-DF2 values are VASP's, shifted by our DFT code's difference from it on single points in r²SCAN. The HSE06 value comes from the same code and supercells as its levels, with no dispersion forces. The rev-vdW-DF2 value comes from single points in VASP on r²SCAN's structures and spins, at each charge within 0.5 eV of the lowest in r²SCAN. HSE06's and rev-vdW-DF2's formation energies haven't been checked against measurements. HSE06's value rests on elemental Nb and W, and a hybrid is poorly suited to a metal with partly filled d bands.", "r²SCAN+rVV10": {"program": "VASP, shifted towards our DFT code", "charge": -1, "energy_eV": -1.57}, "HSE06": {"program": "our DFT code", "charge": -1, "energy_eV": -1.71, "by_charge_with_fermi_level_at_valence_band_top_eV": {"−1": -0.91}}, "rev-vdW-DF2": {"program": "VASP, shifted towards our DFT code", "charge": -1, "energy_eV": -1.41}, "agreement": {"on_the_sign": "they agree", "spread_eV": 0.3, "spread_as_percent_of_the_mean_size": 19}}, "explaining_quantities": {"about": "These are for the first supercell, and the charges that came out stable, except those whose energy is only an estimate. Each functional relaxes from the last one's structure, and stops once it's predicted to gain under 8 meV more (16 in r²SCAN, after its first step), so distances may be a few hundredths of an Å off its own minimum, or still the last one's. One k-point can split bonds that should be equal, by as much as 6% for a soft centre in a narrow gap, and so a splitting of that size doesn't show a real distortion. A guest's move off its site may be false too. Orbitals are Kohn–Sham ones at the supercell's one k-point, which misses the band edges, and count from that functional's own valence-band top with no correction for the cell's charge, so they aren't transition levels. The nearest atoms needn't all be bonded.", "host_band_edges_on_r²SCAN+rVV10's_structure_with_the_mean_potentials_aligned": {"r²SCAN+rVV10": {"valence_band_top_eV": 0.0, "conduction_band_bottom_eV": 1.15}, "HSE06": {"valence_band_top_eV": -0.25, "conduction_band_bottom_eV": 1.33}}, "host_static_permittivity_in_r²SCAN_principal_values": [5.4, 13.3, 13.3], "r²SCAN+rVV10": {"moments_and_shares": "within VASP's atomic spheres", "nearest_atoms_of_the_replaced_atom_Å": {"S": [2.4, 2.4, 2.41, 2.41, 2.41, 2.41]}, "by_charge": {"-1": {"no_atom_moved_in_this_functional": true, "nearest_atoms_Å": {"S": [2.44, 2.44, 2.44, 2.45, 2.45, 2.45]}, "guest_off_its_site_Å": 0.02, "largest_move_of_a_host_atom_Å": 0.06, "the_cell's_moment_μB": 0, "highest_filled_orbital": {"eV": -0.02, "percent_on_the_guest": 8}, "lowest_empty_orbital": {"eV": 1.58, "percent_on_the_guest": 1}}}}, "HSE06": {"moments_and_shares": "Hirshfeld's and Voronoi's, in our DFT code", "nearest_atoms_of_the_replaced_atom_Å": {"S": [2.39, 2.39, 2.4, 2.4, 2.4, 2.4]}, "by_charge": {"-1": {"no_atom_moved_in_this_functional": true, "nearest_atoms_Å": {"S": [2.43, 2.43, 2.44, 2.44, 2.44, 2.44]}, "guest_off_its_site_Å": 0.02, "largest_move_of_a_host_atom_Å": 0.06, "the_cell's_moment_μB": 0, "highest_filled_orbital": {"eV": -0.05, "percent_on_the_guest": 7}, "lowest_empty_orbital": {"eV": 2.02, "percent_on_the_guest": 0}}}}, "DD-RSH-CAM": {"moments_and_shares": "Hirshfeld's and Voronoi's, in our DFT code", "nearest_atoms_of_the_replaced_atom_Å": {"S": [2.39, 2.39, 2.4, 2.4, 2.4, 2.4]}, "by_charge": {"-1": {"nearest_atoms_Å": {"S": [2.43, 2.43, 2.44, 2.44, 2.44, 2.44]}, "guest_off_its_site_Å": 0.02, "largest_move_of_a_host_atom_Å": 0.06, "the_cell's_moment_μB": 0, "highest_filled_orbital": {"eV": -0.05, "percent_on_the_guest": 7}, "lowest_empty_orbital": {"eV": 2.06, "percent_on_the_guest": 1}}}}}, "structure": {"host": {"relaxed_in": "r²SCAN+rVV10", "relaxed_by": "our DFT code", "cell": {"a": 3.17, "c": 12.494}, "sites": [["W", "2c", "1/3", "2/3", 0.25], ["S", "4f", "1/3", "2/3", 0.6249]], "starting_structure": "a measured one from the Crystallography Open Database"}, "defect_in_r²SCAN+rVV10": {"supercell_vectors_Å": [[9.511, 0.0, 0.0], [4.756, 8.237, 0.0], [0.0, 0.0, 12.494]], "the_16_nearest_atoms_from_the_guest_by_charge_Å": {"-1": [["S", -1.61, -0.93, 1.58], ["S", -1.61, -0.92, -1.58], ["S", 1.63, -0.92, 1.57], ["S", 1.63, -0.92, -1.58], ["S", 0.01, 1.87, 1.57], ["S", 0.01, 1.87, -1.58], ["W", 1.6, -2.74, 0.0], ["W", -1.59, -2.75, 0.0], ["W", -1.58, 2.76, 0.0], ["W", -3.18, 0.0, 0.0], ["W", 3.18, 0.0, 0.0], ["W", 1.59, 2.76, 0.0], ["S", 0.01, -3.65, 1.55], ["S", 0.01, -3.65, -1.55], ["S", -3.16, 1.84, 1.55], ["S", -3.16, 1.84, -1.55]]}}}, "notes": {"on all the methods": ["Charges from +1 to −1 were calculated, in a supercell of 54 atoms whose images lie 9.5 Å apart. There, at one mean-value k-point, away from Γ, VASP relaxed 23 defect structures with PBEsol, and then, with r²SCAN+rVV10, the best at each charge that the defect held. A relaxation stops, often at its first step in the second functional, once it is predicted to gain under 4 meV more in the first or 8 meV in the second (16 after its first step), and that gain is counted. One that runs out of steps may have up to 50 meV left. The size correction (after Kumagai and Oba) uses a static permittivity of 5.4 to 13.3 by axis. That correction takes the crystal as uniform, and served for the search's comparisons of sites, structures and spins in PBEsol and r²SCAN+rVV10, and for relaxation energies. For the formation energies and levels it was then replaced, in each functional and supercell, by a like correction for a Gaussian charge in a stack of dielectric slabs, one for each layer, with 0.8 Å of vacuum between them and the same overall permittivities. That includes a dipole across the nearest gap between layers, whose size was matched to the far atoms' potentials. None of the tests against measurements used the slabs. Of the structures in PBEsol, 12 began from random distortions, at charges of +1, 0 and −1. Where PBEsol left other forms near the best there, the lowest few were relaxed in r²SCAN+rVV10 too. That stage found no clearly lower state that is counted.", "Only the nearest neighbours are listed, so longer bonds may be left out.", "Every value leaves out spin–orbit coupling, which in r²SCAN+rVV10 narrows the host's gap by 0.05 eV (4%).", "The host was relaxed with its symmetry kept. On a coarser k-mesh that both codes took, VASP's gap with the supercell's PAW files differs from our DFT code's in HSE06 by +0.033 eV (+2.1%), and in DD-RSH-CAM by +0.042 eV (+2.6%). The conduction-band bottom is set by our DFT code's gap, so depths below it from VASP's cells would change by as much against VASP's own.", "DD-RSH-CAM's share of exact exchange comes from the electronic permittivity in r²SCAN, and wasn't made self-consistent. Fitted to the screening in the random-phase approximation on r²SCAN's bands, its inverse range is 1.40 Å⁻¹.", "The search can still miss a lower structure. In 91 settled defects of a random sample, twelve further random starting structures at each charge that they held lowered the least energy at some Fermi level by over 0.1 eV in 11, in r²SCAN's first supercell. The median of those falls was 0.4 eV (17% of the gap), and the largest 1.9 eV. Counting unstable charges too, 27 of 424 states fell by over 0.1 eV. This record's values include no such further random structures.", "To scale any error here, 0.1 eV is 6.3% of this crystal's gap in HSE06. The tests and other runs of ours that the methods' notes cite mostly used earlier builds of the programs."], "on r²SCAN+rVV10": ["Aligned by the mean electrostatic potential, HSE06's valence-band top lies 0.25 eV below r²SCAN+rVV10's, and its conduction-band bottom 0.19 eV above r²SCAN+rVV10's, whose gap is 1.15 eV with the supercell's settings. Unless it is said below, a deep level stays put while those edges move, so its depth changes by that edge's shift.", "With r²SCAN+rVV10, VASP also relaxed the states that are stable or nearly so in a larger supercell, of 114 atoms whose images lie 13.8 Å apart, and corrected them likewise. That changed their energies by −0.05 eV at 0 and −0.01 eV at −1. In that cell they and the perfect crystal were last relaxed with four k-points in place of one, which by itself changed their energies by up to 0.01 eV, except that a state with a trapped or a widely spread carrier kept one, and takes that change from a state without it. The results include those changes, while the structures are the first cell's. Any other charge takes the change of the nearest one that was repeated. Counting from the valence-band top, the first cell alone gave (0/−1) shallow, about 0.094 eV from the valence-band top by a hydrogen-like model.", "The level (0/−1) is shallow: no deeper state of its hole was found by a search that began in PBEsol, and a hydrogen-like model with a calculated band mass of 0.67 free-electron masses binds it by roughly 0.094 eV.", "At a charge of −1, it has 6 S at 2.44 Å, where W had 6 S at 2.41 Å.", "Each layer's mean position in its plane was held, since in a supercell one defect can make whole layers slide, as it couldn't in a large crystal. Where Nb has a partly filled d or f shell, its levels are less sure, since r²SCAN misplaces such a shell.", "With the Fermi level at the valence-band top, the formation energy is 0.60 eV at a charge of +1. By these runs that charge is never stable, and in a larger cell the defect may not keep it.", "With the Fermi level less than 1.43 eV below the conduction-band bottom its energy is below zero, so it would form until it had pushed the Fermi level back.", "The chemical potentials rest on energies at 0 K in r²SCAN+rVV10, by our DFT code, of the elements, the host and any competing phases, each relaxed within its symmetry and searched for lower magnetic states in small cells. Those phases were picked from lists of known and predicted crystals by earlier calculations and learned potentials' estimates, so one may have been missed. Unmeasured cells that seem to be only the host with a little of the guest weren't counted.", "The formation energy depends only on the difference between the two chemical potentials, and other pairs may give the same."], "on HSE06": ["Our DFT code then relaxed the perfect cell and three of the defect's structures in HSE06, on the same lattice but without dispersion forces. The perfect cell's atoms moved by up to 0.01 Å, which gained 0.04 eV, and the defect's structures were given the same moves beforehand. The valence-band top and the gap of 1.59 eV are HSE06's by our DFT code for the crystal's own cell, whose atoms were relaxed likewise, but on a k-mesh and with its symmetry kept. That widened the gap by 0.01 eV.", "At each structure's end our DFT code searched for a lower electronic state, with the net spin free. The atoms were held in that search, so it can miss a state that is lower only once they have moved. For the states that count it found none more than 0.03 eV lower.", "With r²SCAN+rVV10, VASP also relaxed the states that are stable or nearly so in a larger supercell, of 114 atoms whose images lie 13.8 Å apart, and corrected them likewise. That changed their energies by −0.05 eV at 0 and −0.01 eV at −1. In that cell they and the perfect crystal were last relaxed with four k-points in place of one, which by itself changed their energies by up to 0.01 eV, except that a state with a trapped or a widely spread carrier kept one, and takes that change from a state without it. HSE06 wasn't run in that cell, and its energies at those charges are given the same changes. Any other charge takes the change of the nearest one that was repeated.", "As the Fermi level rises through the gap, the defect's charge goes from 0 to −1. (0/−1) is shallow: no deeper state of its hole was found, and a hydrogen-like model with a calculated band mass of 0.67 free-electron masses binds it by roughly 0.094 eV. No positive state was found to be stable in the gap (though the crossing (+1/−1) lies only 0.15 eV inside the valence band).", "Counting from the valence-band top, the study from r²SCAN+rVV10's energies, in HSE06's gap of 1.58 eV on r²SCAN's structure, has (0/−1) shallow, about 0.094 eV from the valence-band top by a hydrogen-like model.", "At a charge of −1, it has 6 S at 2.44 Å, where W had 6 S at 2.40 Å.", "The defect's own relaxation in HSE06 gained 0.00 eV at +1, 0.00 eV at 0 and 0.00 eV at −1.", "Each layer's mean position in its plane was held, since in a supercell one defect can make whole layers slide, as it couldn't in a large crystal. Where Nb has a partly filled d or f shell, its levels are less sure, since its starting structures and spins come from semilocal functionals, and a hybrid too can misplace such a shell.", "A shallow level's depth isn't the hybrid's own, since the model takes the mass and permittivity that the study in r²SCAN used."], "on DD-RSH-CAM": ["Our DFT code then relaxed the perfect cell and three of the defect's structures in DD-RSH-CAM, on the same lattice but without dispersion forces. The perfect cell's atoms moved by up to 0.01 Å, which gained 0.03 eV, and the defect's structures were given the same moves beforehand. The valence-band top and the gap of 1.62 eV are DD-RSH-CAM's by our DFT code for the crystal's own cell, whose atoms were relaxed likewise, but on a k-mesh and with its symmetry kept. That widened the gap by 0.01 eV. DD-RSH-CAM's share of exact exchange falls from 100% at short range to 9% at long range, which is the inverse of the crystal's electronic permittivity, and is half way between at 0.3 Å. Where a band edge is made of d levels whose shell isn't full, DD-RSH-CAM's gap can be far too wide: by 1 to 3 eV in the monoxides from MnO to NiO (Liu et al., 2020, J. Phys.: Condens. Matter 32, 015502). In our tests it is 0.7 eV too wide in TiO₂, whose shell is empty, and in LiCoO₂, whose cobalt has no moment, it is 6.5 eV where HSE06 gives 4.2.", "At each structure's end our DFT code searched for a lower electronic state, with the net spin free. The atoms were held in that search, so it can miss a state that is lower only once they have moved. For the states that count it found none more than 0.03 eV lower.", "With r²SCAN+rVV10, VASP also relaxed the states that are stable or nearly so in a larger supercell, of 114 atoms whose images lie 13.8 Å apart, and corrected them likewise. That changed their energies by −0.05 eV at 0 and −0.01 eV at −1. In that cell they and the perfect crystal were last relaxed with four k-points in place of one, which by itself changed their energies by up to 0.01 eV, except that a state with a trapped or a widely spread carrier kept one, and takes that change from a state without it. DD-RSH-CAM wasn't run in that cell, and its energies at those charges are given the same changes. Any other charge takes the change of the nearest one that was repeated.", "As the Fermi level rises through the gap, the defect's charge goes from 0 to −1. (0/−1) is shallow: no deeper state of its hole was found, and a hydrogen-like model with a calculated band mass of 0.67 free-electron masses binds it by roughly 0.094 eV. No positive state was found to be stable in the gap (though the crossing (+1/−1) lies only 0.09 eV inside the valence band).", "Counting from the valence-band top, the study from r²SCAN+rVV10's energies, in HSE06's gap of 1.6 eV, has (0/−1) shallow, about 0.094 eV from the valence-band top by a hydrogen-like model.", "At a charge of −1, it has 6 S at 2.44 Å, where W had 6 S at 2.40 Å.", "The defect's own relaxation in DD-RSH-CAM gained 0.00 eV at +1, 0.00 eV at 0 and 0.00 eV at −1.", "Each layer's mean position in its plane was held, since in a supercell one defect can make whole layers slide, as it couldn't in a large crystal. Where Nb has a partly filled d or f shell, its levels are less sure, since its starting structures and spins come from semilocal functionals, and a hybrid too can misplace such a shell.", "A shallow level's depth isn't the hybrid's own, since the model takes the mass and permittivity that the study in r²SCAN used."]}, "run_times": ["HSE06 single point, with a search for lower states, in our DFT code (54 atoms): 169 s on 8 vCPUs (AMD EPYC).", "HSE06 relaxation, with a search for lower states, in our DFT code (54 atoms): 97 s on 8 vCPUs (AMD EPYC).", "HSE06 band edges of the host in our DFT code (6 atoms): 5 s on 16 vCPUs (AMD EPYC).", "HSE06 relaxation of the host's own cell in our DFT code (6 atoms): 15 s on 8 vCPUs (AMD EPYC).", "HSE06 band edges of the host in our DFT code (6 atoms): 19 s on 8 vCPUs (AMD EPYC).", "HSE06 relaxation, with a search for lower states, in our DFT code, 3 runs (54 atoms): 18 to 28 s each on one H200.", "DD-RSH-CAM single point, with a search for lower states, in our DFT code (54 atoms): 373 s on 8 vCPUs (AMD EPYC).", "DD-RSH-CAM relaxation, with a search for lower states, in our DFT code (54 atoms): 121 s on 8 vCPUs (AMD EPYC).", "DD-RSH-CAM band edges of the host in our DFT code (6 atoms): 8 s on 16 vCPUs (AMD EPYC).", "DD-RSH-CAM relaxation of the host's own cell in our DFT code (6 atoms): 13 s on 8 vCPUs (AMD EPYC).", "DD-RSH-CAM band edges of the host in our DFT code (6 atoms): 12 s on 8 vCPUs (AMD EPYC).", "DD-RSH-CAM relaxation, with a search for lower states, in our DFT code, 3 runs (54 atoms): 32 to 41 s each on one H200.", "HSE06 single point of a reference in our DFT code, 2 runs (1 atoms): 14 to 32 s each on 8 vCPUs (AMD EPYC, Intel Xeon).", "r²SCAN+rVV10 single point, with a search for lower states, in our DFT code, 2 runs (54 atoms): 24 to 86 s each on 8 vCPUs (AMD EPYC, Intel Xeon).", "r²SCAN+rVV10 single point of a reference in our DFT code, 2 runs (1 atoms): 5 to 10 s each on 8 vCPUs (Intel Xeon)."]}